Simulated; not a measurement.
{"step": "RuOF4* → RuF4* + O*", "covered_by": "Al*, 14 in the cell, or 13.8 a nm²", "face": "Ru(0001)", "about": "Part of a network of reactions for the thermal atomic layer deposition of Ru on itself. The slab was cut from the crystal at rev-vdW-DF2's lattice (a = 2.711, c = 4.276 Å), and is 6.4 Å thick, with its lowest 50% of atoms held. In rev-vdW-DF2's tests of this slab with Cl, CO and an adatom, a finer k-mesh than the energies' moved an energy of adsorption by up to 0.01 eV (0.5%), a wider cell (where the site was the same) by 0.01 eV (0.6%), and more held layers by 0.07 eV (3.3%), where the percentages are of those energies' mean size.", "method": "Plane-wave PAW DFT in our DFT code. rev-vdW-DF2 made the structures and vibrations, from starts that learned potentials proposed, and r²SCAN+rVV10, optB88-vdW and RPBE are single points on those structures. optB88-vdW is close kin to rev-vdW-DF2, so their agreement shows little. RPBE has no dispersion, so it binds large fragments too weakly, to the slab and to each other. A star marks what is adsorbed. Energies are electronic, with no zero-point energy unless they say so. PET-MAD ran with D3 dispersion. The slab is Ru64, with its lowest 32 atoms held, in a cell of 1.02 nm² by 25 Å, with a dipole correction. Its k-mesh is 2×2 shifted for structures and 3×3 shifted for energies, which are extrapolated from a Gaussian smearing of 0.2 eV. Each energy had a search for lower electronic states. rev-vdW-DF2's also tested for a magnet, and the other methods have spin only where it found one. In a bond or a structure the slab's atoms are marked (s) and the layer's (l), and z is from the slab's highest atom under the layer alone. Atoms count as bonded within 1.22 times the sum of their covalent radii plus 0.1 Å, and hollows of different stacking aren't told apart. Wavenumbers are with the slab held still, so by the reduced mass the stretch of a bond to one of its atoms is too low, by up to about half where that atom is much the lighter. The layer is held still too, so the stretch of a heavy atom's bond to one of its light atoms can be several times too low. The layer serves as the surface. Its atoms stay near their places in the lowest arrangement found in which all touch the slab, and none of the slab's moves by over about 1.8 Å. Each energy is taken against that layer alone. Whatever the equation names is added to the whole layer. Whether such a layer would form, or last at a process's temperature, isn't tested here. Each reactant and product is at its lowest found, in a cell of its own with the whole layer.", "the_layer_alone_in_rev-vdW-DF2": {"copies_by_their_bonds": {"Al to 3 Ru": 14}, "contacts_of_bonding_length_between_copies": {"Al–Al": 36}}, "search": "The learned potential PET-MAD began 18 scans and 40 guesses with the bonds half made, and refined the lowest. DFT tried 3 of its lowest paths, and a lower one may exist. Moves between sites are taken to be faster than the step.", "known_errors": ["Against 15 barriers of small molecules on Ru, Rh, Ir and NiAl, derived from measurements (three are those of functionals that match molecular beams, one of them RPBE), the mean absolute error was 0.41 eV (46% of the mean size) in rev-vdW-DF2, 0.50 (55%) in r²SCAN+rVV10, 0.35 (39%) in optB88-vdW and 0.16 (18%) in RPBE. On average rev-vdW-DF2 put the 7 from the gas 0.56 eV (77%) too low, the 5 splittings on the surface 0.29 eV (31%) too low and the 3 recombinations 0.28 eV (22%) too high. In rev-vdW-DF2, 29 differences between them of over 0.2 eV (0.87 on average) were 58% off, and 86% had the right sign. So rev-vdW-DF2 missed our pass mark (0.2 eV and 25%, with differences under 50% off and 85% right in sign). RPBE met it. Trends between faces are barely tested. No measured case had a halogen, a precursor or a large ligand, or was on Mo or a silicide.", "In all 26 whole reactions that were checked against tabulated enthalpies (of metal halides, carbonyls and RuO₄), all four methods put the way from the gaseous precursor to the film too far uphill, by a mean 1.6 to 1.9 eV a molecule (47% to 57% of the mean size). Their spread doesn't show this error, and how it's shared among the steps is unknown.", "That check is of clean faces. Among spectators only two values were checked, water's binding among O on Ru and CO's barrier to burning among O on Rh (with 0.44 of a layer, against the measured 0.5), and the mean absolute error was 0.18 eV (20% of the mean size) in rev-vdW-DF2, 0.33 (37%) in r²SCAN+rVV10, 0.18 (21%) in optB88-vdW and 0.27 (30%) in RPBE. These are too few for a pass.", "A lower arrangement may exist. A fragment that is no step's reactant has seldom had such a start.", "Of 161 random states and tops on covered faces, a search twice as long from another seed found one lower by over 0.1 eV for 29 (18%), by 1.12 eV at most, and only a higher one for 25. It found one for 1 of the 2 that had none.", "In 14 random cases with no spin in the narrower cells, VASP's r²SCAN+rVV10 gave the saddles' heights over their two ends within 0.008 eV of this program's on average (1.0% of their mean size), and 0.04 eV at worst."], "outcome": "On the lowest proposed path DFT found no saddle, and its start relaxed straight to the products. The top is no stationary point: DFT relaxed it with its reacting coordinates held where PET-MAD's path was highest, and with springs on any other bond within the adsorbate that was about to part.", "top_above_the_reactants_eV": {"covered": {"rev-vdW-DF2": -0.06, "r²SCAN+rVV10": -0.16, "optB88-vdW": -0.08, "RPBE": -0.07, "range": "0.10 eV, of values near zero (0.10 eV without RPBE)"}, "clean": {"rev-vdW-DF2": 0.06, "r²SCAN+rVV10": 0.02, "optB88-vdW": 0.05, "RPBE": 0.04}}, "top_above_the_free_molecule_eV": {"covered": {"rev-vdW-DF2": -7.87, "r²SCAN+rVV10": -8.89, "optB88-vdW": -8.16, "RPBE": -6.42, "range": "2.47 eV, 32% of their mean size (1.02 eV without RPBE)", "signs": "agree"}, "clean": {"rev-vdW-DF2": -4.55, "r²SCAN+rVV10": -5.38, "optB88-vdW": -4.64, "RPBE": -2.94}}, "rates": {"about": "By transition-state theory, at kT/h over the highest in free energy of the top and the two sides, with no tunnelling, diffusion or count of equivalent paths. Where two fragments meet, a constant is per site, and is to be multiplied by both coverages. The adsorbate's atoms vibrate harmonically on a rigid slab, with imaginary modes and those under 50 cm⁻¹ raised to that, which understates the entropy of what is loosely bound. They leave out the layer's own vibrations and the entropy of its arrangements. The products apart have no energy here, so no rise to them is counted.", "°C": [200, 300, 400], "forward": "In every method its free energy only falls, so it's at the theory's ceiling of kT/h, about 1e13 per s.", "from_the_gas": {"about": "Of an ideal gas that is trapped at every collision, and then either leaves or takes this step, on 15 sites a nm².", "collisions_per_site_and_s_at_10_Pa": [5800.0, 5300.0, 4900.0], "log10_chance_per_collision": {"rev-vdW-DF2": [0.0, 0.0, 0.0], "r²SCAN+rVV10": [0.0, 0.0, 0.0], "optB88-vdW": [0.0, 0.0, 0.0], "RPBE": [0.0, 0.0, 0.0], "range": [0.0, 0.0, 0.0], "range_without_RPBE": [0.0, 0.0, 0.0]}}}, "in_rev-vdW-DF2": {"apart": {"RuOF4*": "Ru to 4 Al; F to 1 Al (×3); O to 2 Al"}, "along_the_path": {"top": {"eV_against_the_top_on_the_structures_mesh": 0.0, "parting_Ru1–O6_Å": 2.28, "bonded": "Ru to 4 Al; F to 1 Al (×2); F to 2 Al; O to 3 Al"}, "after": {"eV_against_the_top_on_the_structures_mesh": -1.78, "parting_Ru1–O6_Å": 3.08, "bonded": "Ru to 4 Al; F to 2 Al (×2); F to 1 Al; O to 3 Al"}}, "at_the_top": {"bonds_to_the_slab_Å": {"Ru1–Al(l)": [2.49, 2.6, 2.65, 2.8], "F2–Al(l)": [1.74], "F3–Al(l)": [1.82, 2.17], "F5–Al(l)": [1.75], "O6–Al(l)": [1.82, 1.86, 2.12]}, "own_bonds_Å": {"Ru1–F2": 2.27, "Ru1–F3": 2.27, "Ru1–F4": 1.89, "Ru1–F5": 2.27, "Ru1–O6": 2.28}, "bader_charge_e": -4.54, "bader_charges_e": {"Ru1": 0.24, "F2": -0.84, "F3": -0.92, "F4": -0.55, "F5": -0.83, "O6": -1.64}, "work_function_eV": {"the_layer_alone": 4.55, "with_it": 5.73}, "moment_of_the_cell_μB": 0.97, "wavenumbers_cm-1": "140i 50 68 76 86 114 140 159 165 182 235 275 404 440 486 494 504 588", "structure_Å": "Ru1 0.00 0.00 3.40; F2 0.12 -2.25 3.68; F3 2.27 0.15 3.45; F4 0.12 0.10 5.28; F5 -2.14 -0.67 3.78; O6 0.38 2.24 3.20; Al(l) 1.74 1.76 2.10; Al(l) -2.12 -0.60 2.03; Al(l) -1.03 1.83 2.05; Al(l) 0.38 -2.19 1.96; Al(l) 2.91 -0.70 1.99; Al(l) 0.37 4.09 2.16"}}, "notes": ["Past the top further bonds part, to give RuF3* + F* + O*, so the path doesn't end at the equation's products.", "Where a top lies below the reactants or the products, the barrier is only the rise to the higher of those."], "doubts": ["Some of these results are doubtful; see the notes after them."], "notes_on_the_results": {"doubts": ["In rev-vdW-DF2 2 of 5 starts of RuOF4* didn't stay as they were. The lowest of those became RuF* + 3 F* + O*, 3.94 eV below the given state, which may be short-lived.", "On PET-MAD 101 of 112 starts of RuOF4* broke up, so it may split as it lands. Its state is only the lowest that stayed whole."]}, "run_times": ["a search for a fragment's layers with the learned potential PET-MAD (84 atoms): 786 s on 16 vCPUs (AMD EPYC).", "anneals by molecular dynamics, and relaxations with a learned potential, and not DFT (78 atoms): 122 s on one shared H100.", "relaxations with a learned potential, and not DFT (78 atoms): 1 s on one shared H100.", "rev-vdW-DF2 relaxation of a slab in our DFT code, 3 runs (78 atoms): 26 to 43 s each on 16 vCPUs (AMD EPYC).", "rev-vdW-DF2 single point on a slab in our DFT code, with a search for lower electronic states, 4 runs (78 to 84 atoms): 35 to 893 s each on 16 vCPUs (AMD EPYC, Intel Xeon).", "a search for a fragment's poses with the learned potential PET-MAD (84 atoms): 1,753 s on 16 vCPUs (AMD EPYC).", "a search for a step's saddles with the learned potential PET-MAD (84 atoms): 2,027 s on 16 vCPUs (AMD EPYC).", "rev-vdW-DF2 search for a saddle and its ends in our DFT code, with the learned potential PET-MAD choosing the steps (84 atoms): 5,560 s on 16 vCPUs (AMD EPYC).", "r²SCAN+rVV10 single point on a slab in our DFT code, with a search for lower electronic states, 2 runs (78 to 84 atoms): 201 to 660 s each on 16 vCPUs (Intel Xeon).", "optB88-vdW single point on a slab in our DFT code, with a search for lower electronic states, 2 runs (78 to 84 atoms): 203 to 335 s each on 16 vCPUs (Intel Xeon).", "RPBE single point on a slab in our DFT code, with a search for lower electronic states, 2 runs (78 to 84 atoms): 59 to 474 s each on 16 vCPUs (Intel Xeon).", "rev-vdW-DF2 force constants of an adsorbate by finite differences in our DFT code (84 atoms): 1,249 s on 16 vCPUs (AMD EPYC)."]}